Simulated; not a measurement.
{"formula": "YTaO4", "space_group": "Cmc2_1", "property": "refractive index and optical absorption", "method": {"name": "r²SCAN by independent particles, moved to HSE06's gap, without excitons, local fields, phonons or spin–orbit coupling", "program": "dft", "known_error": "In our tests on 54 crystals with direct gaps over 1.2 eV, it missed the refractive index measured below the gap by 3% on average, while Abbe numbers were about a quarter too high, and absorption near the edge was often only half the measured."}, "notes": ["The onsets share the error of HSE06's gap. In our tests on 35 oxides of early transition metals to which it gave over 4 eV, HSE06's gap was always wider than the measured one, mostly an edge of absorption, by 1.0 eV on average.", "Coordinates of k are in the reciprocal axes of the conventional cell.", "The remaining notes are on the crystal's structure and ground state.", "In a wide-gap oxide of Ti, V, Nb, Ta, Mo or W, the gap in r²SCAN is typically 0 to 15% below the measured edge of absorption, by our tests."], "caution": "The crystal's structure or ground state is in some doubt; see the notes after the results.", "values": {"refractive_index_at_long_wavelengths": 2.04, "electronic_permittivity": 4.15, "refractive_index_at_589_nm": 2.08, "refractive_index_at_589_nm_by_polarisation": {"along a": 2.09, "along b": 2.09, "along c": 2.06}, "birefringence_at_long_wavelengths": 0.032, "birefringence_at_589_nm": 0.035, "abbe_number": 36, "onset_of_direct_absorption_at_1_per_μm_eV": 5.43, "onset_above_band_gap_eV": 0.26, "onset_of_direct_absorption_at_10_per_μm_eV": 5.84, "direct_absorption_at_589_nm_per_μm": 0, "efficiency_of_an_ideal_solar_cell_0.5_μm_thick_by_direct_absorption_percent": 0.0}, "structure": {"cell": {"a": 3.847, "b": 15.114, "c": 5.41}, "sites": [["Y", "4a", 0, 0.1918, 0], ["Ta", "4a", 0, 0.4149, 0.0605], ["O", "4a", 0, 0.0981, 0.6164], ["O", "4a", 0, 0.2989, 0.2812], ["O", "4a", 0, 0.3338, 0.7844], ["O", "4a", 0, 0.4757, 0.3987]], "relaxed_in": "r²SCAN", "starting_structure": "a calculated one from the Alexandria database"}, "ground_state": {"method": "r²SCAN", "program": "dft", "energy_above_hull_meV_per_atom": 89, "magnetic_order": "none"}, "notes_on_the_results": {"notes": ["Every transition is moved up by 1.04 eV, which makes the least direct gap 5.40 eV, as in HSE06. The band gap in HSE06 is 5.17 eV, and without phonons nothing is absorbed between the two.", "The transition across r²SCAN's least direct gap, at a point near k = (0, 0, 0.14), is weak: its Kane energy 2|p|²/m is 0.54 eV, as a mean over polarisations (1.6 along a, 0.00 along b and 0.00 along c). The first transition at that point whose mean Kane energy is 1 eV or more lies 0.73 eV higher.", "Some polarisation reaches 1 per μm at 5.40 eV, and at 5.79 eV all of them do, a spread of 0.39 eV. By axis, it is first reached at 5.40 eV along a, 5.79 eV along b and 5.75 eV along c.", "Up to 12 eV, the mean ε₂, smoothed by 0.1 eV, has peaks of 7.5 at 7.3 eV and 5.3 at 10.5 eV.", "The remaining notes are on the crystal's structure and ground state.", "The crystal lies 89 meV per atom above another structure of this formula, a measured one (COD 1535553) in space group P2/c."]}, "run_times": {"this_property": ["HSE06 single point with band energies (12 atoms, 36 k-points, bands at 7 k-points): 18 s on 16 vCPUs (AMD EPYC).", "r²SCAN single point with independent-particle optics (12 atoms, 135 k-points, 103 bands, k·p interpolation between the k-points): 61 s on 4 vCPUs (AMD EPYC).", "r²SCAN single point with independent-particle optics (12 atoms, 135 k-points, 1 k-point for the optics, 41 empty bands): 22 s on 4 vCPUs (AMD EPYC).", "Together these used 10 vCPU-minutes."]}}